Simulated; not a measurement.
{"formula": "Cs2Pr2ThTe6", "space_group": "C2/m", "property": "refractive index and optical absorption", "method": {"name": "r²SCAN+rVV10 by independent particles, moved to HSE06's gap, without excitons, local fields, phonons or spin–orbit coupling", "program": "our DFT code", "known_error": "We have no test with 4f electrons held in the core, and in our tests on 54 other crystals with direct gaps over 1.2 eV, it missed the refractive index measured below the gap by 3% on average."}, "notes": ["If p, d or f levels of Te form a band edge, spin–orbit coupling mixes them, which can brighten a weak or forbidden transition, though not one that parity forbids, and can shrink the spread between polarisations. The 4f electrons of Pr are held in the core, so every transition from or to them is missing, and the real crystal can absorb light below these onsets.", "The onsets share the error of HSE06's gap. In our tests on six semiconductors with 4f electrons in the core, HSE06's gap was narrower than the measured one, mostly an edge of absorption, by 0.35 eV on average and by up to 0.6.", "Coordinates of k are in the reciprocal axes of the conventional cell.", "The remaining notes are on the crystal's structure and ground state.", "Pr is calculated as trivalent, with its 4f electrons held in the core, so their moment and levels are left out. Its PAW file is pslibrary's, regenerated with an added f projector that was set by agreement with VASP.", "The gap in r²SCAN+rVV10 is typically 20 to 30% too narrow, by our tests.", "With spin–orbit coupling a gap in r²SCAN+rVV10 is usually too narrow, so it needn't be nearer the real one than the gap without.", "The ground state's values with spin–orbit coupling are our DFT code's without it, plus the changes that VASP finds in r²SCAN, since our DFT code can't add it with our PAW files that hold 4f electrons in the core."], "caution": "Some of these results are doubtful; see the notes after them.", "structure": {"cell": {"a": 7.925, "b": 13.713, "c": 9.438, "beta": 106.58}, "sites": [["Cs", "4g", 0, 0.1689, 0], ["Pr", "4h", 0, 0.3329, 0.5], ["Th", "2c", 0, 0, 0.5], ["Te", "4i", 0.2618, 0, 0.3042], ["Te", "8j", 0.2313, 0.1627, 0.6967]], "relaxed_in": "r²SCAN+rVV10", "starting_structure": "a calculated one from the Alexandria database"}, "values": {"refractive_index_at_long_wavelengths": 2.46, "electronic_permittivity": 6.05, "refractive_index_at_589_nm": 2.82, "refractive_index_at_589_nm_by_polarisation": {"perpendicular to the ab plane": 2.55, "along b": 2.94, "along a": 2.94}, "birefringence_at_long_wavelengths": 0.201, "birefringence_at_589_nm": 0.394, "abbe_number": null, "onset_of_direct_absorption_at_1_per_μm_eV": 2.58, "onset_above_band_gap_eV": 0.54, "onset_of_direct_absorption_at_10_per_μm_eV": 2.68, "direct_absorption_at_589_nm_per_μm": 0, "efficiency_of_an_ideal_solar_cell_0.5_μm_thick_by_direct_absorption_percent": 8.8}, "ground_state": {"method": "r²SCAN+rVV10", "program": "our DFT code", "energy_above_hull_meV_per_atom": 10, "magnetic_order_without_4f_moments": "none"}, "notes_on_the_results": {"notes": ["Every transition is moved up by 0.37 eV, which makes the least direct gap 2.33 eV, as in HSE06. The band gap in HSE06 is 2.04 eV, and without phonons nothing is absorbed between the two.", "The transition across r²SCAN+rVV10's least direct gap, at the zone-boundary point k = (0, 1, 0), is forbidden or nearly so: its Kane energy 2|p|²/m is under 0.01 eV. The first transition at that point whose mean Kane energy is 1 eV or more lies 0.27 eV higher.", "Some polarisation reaches 1 per μm at 2.56 eV, and at 2.66 eV all of them do, a spread of 0.10 eV. The first polarisation lies at 6° from a and the last nearly perpendicular to the ab plane, 89° apart.", "Up to 9 eV, the mean ε₂, smoothed by 0.1 eV, has peaks of 9.9 at 3.0 eV, 5.4 at 3.7 eV and 8.6 at 5.7 eV.", "The mean index rises by 0.6316 from 656 to 486 nm, for an Abbe number of 2.9, which doesn't count, since the crystal absorbs at or near those wavelengths.", "Sunlight (AM1.5G) offers 13.8 mA/cm² above the band gap of 2.04 eV, of which a film 500 nm thick on a mirror, with no reflection at its front, absorbs 5.6 by direct transitions. With only the radiative loss of a perfect absorber with that gap, a film's efficiency would be 8.8%.", "Spin–orbit coupling, which is left out, narrows the least direct gap by an estimated 0.07 eV, and may move the onsets by as much.", "The remaining notes are on the crystal's structure and ground state.", "The ground state's band edges weren't searched for again with spin–orbit coupling, so its gap with that may be too wide."]}, "run_times": {"this_property": ["Our DFT code, HSE06 single point with band energies (11 atoms, 3×3×3 k-mesh, bands at 5 k-points): 3.9 min on 16 vCPUs (Intel Xeon).", "Our DFT code, r²SCAN+rVV10 single point with independent-particle optics (11 atoms, 36 k-points, 177 bands, k·p interpolation between the k-points): 4.3 min on 4 vCPUs (Intel Xeon).", "Our DFT code, r²SCAN+rVV10 single point with independent-particle optics (11 atoms, 36 k-points, 1 k-point for the optics, 48 empty bands): 94 s on 4 vCPUs (Intel Xeon).", "Together these used 85 vCPU-minutes."]}}